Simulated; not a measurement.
{"step": "HCOOH* → HCO* + OH*", "covered_by": "CO*, 10 in the cell, or 9.1 a nm²", "face": "Ir(211)", "about": "Part of a network of reactions for the thermal atomic layer deposition of Ir on itself. The slab was cut from the crystal at rev-vdW-DF2's lattice (a = 3.859 Å), and is 8.5 Å thick, with its lowest 50% of atoms held. It has (111) terraces three atoms wide, between (100) steps. In rev-vdW-DF2's tests of this slab with Cl, CO and an adatom, a finer k-mesh than the energies' moved an energy of adsorption by up to 0.008 eV (0.4%), a wider cell (where the site was the same) by 0.009 eV (0.5%), and more held layers by 0.02 eV (1.2%), where the percentages are of those energies' mean size.", "method": "Plane-wave PAW DFT in our DFT code. rev-vdW-DF2 made the structures and vibrations, from starts that learned potentials proposed, and r²SCAN+rVV10, optB88-vdW and RPBE are single points on those structures. optB88-vdW is close kin to rev-vdW-DF2, so their agreement shows little. RPBE has no dispersion, so it binds large fragments too weakly, to the slab and to each other. A star marks what is adsorbed. Energies are electronic, with no zero-point energy unless they say so. PET-MAD ran with D3 dispersion. The slab is Ir72, with its lowest 36 atoms held, in a cell of 1.09 nm² by 25 Å, with a dipole correction. Its k-mesh is 2×2 shifted for structures and 3×3 shifted for energies, which are extrapolated from a Gaussian smearing of 0.2 eV. Each energy had a search for lower electronic states. rev-vdW-DF2's also tested for a magnet, and the other methods have spin only where it found one. In a bond or a structure the slab's atoms are marked (s) and the layer's (l), and z is from the slab's highest atom under the layer alone. Atoms count as bonded within 1.22 times the sum of their covalent radii plus 0.1 Å, and hollows of different stacking aren't told apart. Wavenumbers are with the slab held still, so by the reduced mass the stretch of a bond to one of its atoms is too low, by up to about half where that atom is much the lighter. The layer is held still too, so the stretch of a heavy atom's bond to one of its light atoms can be several times too low. The layer's copies are spectators, and whatever the equation names is added to them. Every structure has that same count, which stay whole on the slab but are arranged anew, and its energy is taken against the layer alone, as its own search arranged it, which needn't be the lowest way. What is added can squeeze the spectators into the rest of a small cell, which can cost more than on a wide face at this coverage. Only a metal atom that is added, bare or in a complex, may bond to spectators, and not if one of its ligands is their like. Any other bond to one counts as another species, and so as another step. Whether such a layer would form, or last at a process's temperature, isn't tested here. Each reactant and product is at its lowest found, in a cell of its own with the whole layer.", "the_layer_alone_in_rev-vdW-DF2": {"copies_by_their_bonds": {"C to 1 Ir": 10}}, "search": "The learned potential PET-MAD began 18 scans and 40 guesses with the bonds half made, tried tops in 64 further arrangements of the spectators, and refined the lowest. DFT tried 3 of its lowest paths, and a lower one may exist. Moves between sites, of the spectators too, are taken to be faster than the step.", "known_errors": ["Against 15 barriers of small molecules on Ru, Rh, Ir and NiAl, derived from measurements (three are those of functionals that match molecular beams, one of them RPBE), the mean absolute error was 0.41 eV (46% of the mean size) in rev-vdW-DF2, 0.50 (55%) in r²SCAN+rVV10, 0.35 (39%) in optB88-vdW and 0.16 (18%) in RPBE. On average rev-vdW-DF2 put the 7 from the gas 0.56 eV (77%) too low, the 5 splittings on the surface 0.29 eV (31%) too low and the 3 recombinations 0.28 eV (22%) too high. In rev-vdW-DF2, 29 differences between them of over 0.2 eV (0.87 on average) were 58% off, and 86% had the right sign. So rev-vdW-DF2 missed our pass mark (0.2 eV and 25%, with differences under 50% off and 85% right in sign). RPBE met it. Trends between faces are barely tested. No measured case had a halogen, a precursor or a large ligand, or was on Mo or a silicide.", "That check is of clean faces. Among spectators only two values were checked, water's binding among O on Ru and CO's barrier to burning among O on Rh (with 0.44 of a layer, against the measured 0.5), and the mean absolute error was 0.18 eV (20% of the mean size) in rev-vdW-DF2, 0.33 (37%) in r²SCAN+rVV10, 0.18 (21%) in optB88-vdW and 0.27 (30%) in RPBE. These are too few for a pass.", "A lower arrangement may exist. A fragment that is no step's reactant has seldom had such a start.", "Of 161 random states and tops on covered faces, a search twice as long from another seed found one lower by over 0.1 eV for 29 (18%), by 1.12 eV at most, and only a higher one for 25. It found one for 1 of the 2 that had none.", "In 14 random cases with no spin in the narrower cells, VASP's r²SCAN+rVV10 gave the saddles' heights over their two ends within 0.008 eV of this program's on average (1.0% of their mean size), and 0.04 eV at worst."], "outcome": "The top is a saddle that was converged on DFT's forces, with a negative curvature along its mode. DFT relaxations from its two sides gave the structures before and after it. Those could stop at 0.05 eV/Å, so either may be a shelf and no true minimum.", "top_above_the_reactants_eV": {"covered": {"rev-vdW-DF2": 1.2, "r²SCAN+rVV10": 1.28, "optB88-vdW": 1.22, "RPBE": 1.53, "range": "0.33 eV, 25% of their mean size (0.08 eV without RPBE)"}, "clean": {"rev-vdW-DF2": 0.48, "r²SCAN+rVV10": 0.46, "optB88-vdW": 0.47, "RPBE": 0.7}}, "top_above_the_free_molecule_eV": {"covered": {"rev-vdW-DF2": 0.61, "r²SCAN+rVV10": 0.39, "optB88-vdW": 0.54, "RPBE": 2.04, "range": "1.65 eV, 184% of their mean size (0.22 eV without RPBE)", "signs": "agree"}, "clean": {"rev-vdW-DF2": -0.63, "r²SCAN+rVV10": -0.89, "optB88-vdW": -0.65, "RPBE": 0.23}}, "top_above_the_products_eV": {"covered": {"rev-vdW-DF2": 0.68, "r²SCAN+rVV10": 0.77, "optB88-vdW": 0.67, "RPBE": 0.63, "range": "0.14 eV, 20% of their mean size (0.10 eV without RPBE)"}, "clean": {"rev-vdW-DF2": 1.37, "r²SCAN+rVV10": 1.49, "optB88-vdW": 1.36, "RPBE": 1.48}}, "reaction_energy_eV": {"covered": {"rev-vdW-DF2": 0.52, "r²SCAN+rVV10": 0.5, "optB88-vdW": 0.55, "RPBE": 0.89, "range": "0.39 eV, 63% of their mean size (0.05 eV without RPBE)", "signs": "agree"}, "clean": {"rev-vdW-DF2": -0.89, "r²SCAN+rVV10": -1.03, "optB88-vdW": -0.88, "RPBE": -0.78}}, "rise_of_the_top_from_the_clean_face_eV": {"rev-vdW-DF2": 1.24, "r²SCAN+rVV10": 1.28, "optB88-vdW": 1.19, "RPBE": 1.81, "range": "0.62 eV, 45% of their mean size (0.09 eV without RPBE)", "signs": "agree"}, "rates": {"about": "By transition-state theory, at kT/h over the highest in free energy of the top and the two sides, with no tunnelling, diffusion or count of equivalent paths. Where two fragments meet, a constant is per site, and is to be multiplied by both coverages. The adsorbate's atoms vibrate harmonically on a rigid slab, with imaginary modes and those under 50 cm⁻¹ raised to that, which understates the entropy of what is loosely bound. They leave out the layer's own vibrations and the entropy of its arrangements.", "°C": [200, 300, 400], "forward": {"rev-vdW-DF2_zero_point_change_to_the_top_eV": -0.11, "rev-vdW-DF2_prefactor_over_the_top_at_300_°C_per_s": "5.1e+12", "log10_rate_constant_per_s": {"rev-vdW-DF2": [1.0, 3.1, 4.6], "r²SCAN+rVV10": [0.2, 2.5, 4.1], "optB88-vdW": [0.8, 3.0, 4.5], "RPBE": [-2.4, 0.3, 2.2], "range": [3.4, 2.8, 2.4], "range_without_RPBE": [0.8, 0.6, 0.5]}}, "backward": {"rev-vdW-DF2_zero_point_change_to_the_top_eV": -0.01, "rev-vdW-DF2_prefactor_over_the_top_at_300_°C_per_s": "7.1e+12", "log10_rate_constant_per_s": {"rev-vdW-DF2": [5.6, 6.9, 7.8], "r²SCAN+rVV10": [4.7, 6.1, 7.1], "optB88-vdW": [5.8, 7.0, 7.9], "RPBE": [6.1, 7.3, 8.2], "range": [1.4, 1.2, 1.1], "range_without_RPBE": [1.1, 0.9, 0.8]}}, "from_the_gas": {"about": "Of an ideal gas that is trapped at every collision, and then either leaves or takes this step, on 15 sites a nm². It assumes a free way to where the path begins, which may be a ready hole in the layer, so the real chance may be orders of magnitude lower.", "collisions_per_site_and_s_at_10_Pa": [12000.0, 11000.0, 10000.0], "log10_chance_per_collision_if_the_way_in_is_free": {"rev-vdW-DF2": [-10.9, -9.7, -8.8], "r²SCAN+rVV10": [-8.6, -7.8, -7.2], "optB88-vdW": [-10.2, -9.1, -8.3], "RPBE": [-26.2, -22.3, -19.6], "range": [17.6, 14.5, 12.4], "range_without_RPBE": [2.3, 1.9, 1.6]}}}, "in_rev-vdW-DF2": {"apart": {"HCOOH*": "O to 1 Ir", "HCO*": "C to 1 Ir; O to 1 Ir", "OH*": "O to 1 Ir"}, "along_the_path": {"before": {"eV_against_the_top_on_the_structures_mesh": -1.14, "parting_C2–O4_Å": 1.3, "bonded": "O to 1 Ir"}, "top": {"eV_against_the_top_on_the_structures_mesh": 0.0, "parting_C2–O4_Å": 1.83, "bonded": "C to 1 Ir; O to 1 Ir"}, "after": {"eV_against_the_top_on_the_structures_mesh": -0.12, "parting_C2–O4_Å": 2.4, "bonded": "C to 1 Ir; O to 1 Ir"}}, "at_the_top": {"bonds_to_the_slab_Å": {"C2–Ir(s)": [2.21], "O4–Ir(s)": [2.07]}, "own_bonds_Å": {"O1–C2": 1.21, "C2–H3": 1.11, "O4–H5": 0.98}, "bader_charge_e": -0.34, "bader_charges_e": {"O1": -1.07, "C2": 0.98, "H3": 0.11, "O4": -0.91, "H5": 0.55}, "work_function_eV": {"the_layer_alone": 6.43, "with_it": 6.44}, "wavenumbers_cm-1": "258i 125 144 168 209 354 434 488 722 918 932 1083 1604 2884 3518", "to_the_nearest_spectators_Å": ["H3–C(l) 2.66", "H3–C(l) 2.75", "O1–C(l) 2.86"], "structure_Å": "O1 0.00 0.00 1.75; C2 0.39 1.07 1.35; H3 0.97 1.79 1.95; O4 -1.03 2.21 1.16; H5 -1.76 1.55 1.19; Ir(s) 1.18 1.19 -0.72; Ir(s) -0.87 2.88 -0.79; C(l) 1.98 4.25 1.76; C(l) 3.71 2.06 1.86; C(l) -0.17 -2.85 1.82"}}, "notes": ["In RPBE the reactant lies above the free molecule at this structure, so barriers and rates from that state mean little there."], "run_times": ["a search for a fragment's layers with the learned potential PET-MAD (116 atoms): 2,679 s on 16 vCPUs (AMD EPYC).", "anneals by molecular dynamics, and relaxations with a learned potential, and not DFT (92 atoms): 145 s on one shared H100.", "relaxations with a learned potential, and not DFT (92 atoms): 2 s on one shared H100.", "rev-vdW-DF2 relaxation of a slab in our DFT code, 5 runs (92 atoms): 121 to 552 s each on 16 vCPUs (AMD EPYC, Intel Xeon).", "rev-vdW-DF2 single point on a slab in our DFT code, with a search for lower electronic states, 3 runs (92 to 97 atoms): 45 to 1,430 s each on 16 vCPUs (AMD EPYC, Intel Xeon).", "a search for a fragment's poses with the learned potential PET-MAD (77 atoms): 428 s on 16 vCPUs (AMD EPYC).", "a search for a step's saddles with the learned potential PET-MAD, 2 runs (77 to 97 atoms): 524 to 1,819 s each on 16 vCPUs (AMD EPYC, Intel Xeon).", "a search for a fragment's poses among spectators with the learned potential PET-MAD (97 atoms): 612 s on 16 vCPUs (Intel Xeon).", "rev-vdW-DF2 search for a saddle and its ends in our DFT code, with the learned potential PET-MAD choosing the steps (97 atoms): 2,473 s on 16 vCPUs (Intel Xeon).", "r²SCAN+rVV10 single point on a slab in our DFT code, with a search for lower electronic states, 2 runs (92 to 97 atoms): 213 to 243 s each on 16 vCPUs (AMD EPYC).", "optB88-vdW single point on a slab in our DFT code, with a search for lower electronic states, 2 runs (92 to 97 atoms): 72 to 86 s each on 16 vCPUs (AMD EPYC).", "RPBE single point on a slab in our DFT code, with a search for lower electronic states, 2 runs (92 to 97 atoms): 74 to 90 s each on 16 vCPUs (AMD EPYC, Intel Xeon).", "rev-vdW-DF2 force constants of an adsorbate by finite differences in our DFT code (97 atoms): 840 s on 16 vCPUs (Intel Xeon)."]}